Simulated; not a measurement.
{"fragment": "Hhfac", "formula": "C5H2O2F6", "abbreviations": {"Hhfac": "hexafluoroacetylacetone (enol), C5H2O2F6"}, "face": "η₂-CuAl(001)", "about": "Part of a network of reactions for the thermal atomic layer deposition of CuAl on itself. The slab was cut from the crystal at rev-vdW-DF2's lattice (a = 12.064, b = 4.085, c = 6.914 Å), and is 11.3 Å thick, with its lowest 70% of atoms held and Al and Cu outermost. That cell is monoclinic, with β = 124.9°. In rev-vdW-DF2 it had the lowest surface energy of 43 endings of 6 low-index faces that aren't polar, each in its smallest cell, at chemical potentials midway between those of the film's equilibria with its two neighbouring solids. In rev-vdW-DF2's tests of this slab with Cl, CO and an adatom, a finer k-mesh than the energies' moved an energy of adsorption by up to 0.02 eV (1.6%), a wider cell (where the site was the same) by 0.01 eV (1.1%), and more held layers by 0.05 eV (3.6%), where the percentages are of those energies' mean size. The film is taken to be this form of the crystal, though it may grow in another, or be amorphous.", "method": "Plane-wave PAW DFT. rev-vdW-DF2 made the structures and vibrations, from starts that learned potentials proposed, and r²SCAN+rVV10, optB88-vdW and RPBE are single points on those structures. optB88-vdW is close kin to rev-vdW-DF2, so their agreement shows little, and RPBE has no dispersion, so it binds large fragments too weakly. A star marks what is adsorbed. Each fragment is alone in its cell on a clean face, where a film that grows is crowded and rough. Energies are electronic, with no zero-point energy unless they say so. The slab is Al72Cu66, with its lowest 96 atoms held, in a cell of 1.48 nm² by 30 Å, with a dipole correction. Its k-mesh is 2×2 shifted for structures and 3×3 shifted for energies, which are extrapolated from a Gaussian smearing of 0.2 eV. Each energy had a search for lower electronic states. rev-vdW-DF2's also tested for a magnet, and the other methods have spin only where it found one. Free molecules and solids were relaxed in rev-vdW-DF2 too, in cells and meshes of their own, and each method has one cutoff for them and the slab. Atoms count as bonded within 1.22 times the sum of their covalent radii plus 0.1 Å, and hollows of different stacking aren't told apart. Wavenumbers are with the slab held still, so by the reduced mass the stretch of a bond to one of its atoms is too low, by up to about half where that atom is much the lighter.", "search": "The learned potential PET-MAD relaxed 112 starts, which were made by docking it at random sites. It then tried 96 changes to the lowest. Another learned potential relaxed 144 more starts. DFT relaxed 4 of the proposed structures.", "known_errors": ["Against 9 binding energies of H, O and small molecules on Ru, Rh and Ir, derived from measurements, the mean absolute error was 0.33 eV (29% of the mean size) in rev-vdW-DF2, 0.49 (43%) in r²SCAN+rVV10, 0.33 (29%) in optB88-vdW and 0.29 (25%) in RPBE. In rev-vdW-DF2, all of them were too strong. RPBE's error is mostly that of NH₃ and two alkanes, which it binds too weakly or not at all. In rev-vdW-DF2, 7 differences between them of over 0.2 eV (0.61 on average) were 25% off, and 100% had the right sign. So rev-vdW-DF2 missed our pass mark (0.2 eV and 25%, with differences under 50% off and 85% right in sign). Trends between faces are barely tested. No measured case had a halogen, a precursor or a large ligand, or was on Mo or a compound.", "A random 75 early fragments were searched again, about three times as hard and from another seed. In rev-vdW-DF2 that found a state over 0.1 eV lower (3% of a mean formation energy) in 6 of them, by at most 0.8 eV. The larger ones among them had had about 50 to 65 starts on PET-MAD, where later ones have 112."], "first_starts_that_became_something_else_on_PET-MAD": {"CF2C(O)CHC(CF3)OH* + F*": 21, "CF3C(O)CHC(CF2)OH* + F*": 16, "CF2C(O)CHC(CF2)OH* + 2 F*": 1}, "adsorption_energy_eV": {"reaction": "Hhfac(g) → Hhfac*", "rev-vdW-DF2": -2.96, "r²SCAN+rVV10": -3.23, "optB88-vdW": -3.22, "RPBE": -1.49, "range": "1.74 eV, 64% of their mean size (0.27 eV without RPBE)", "signs": "agree"}, "formation_energy_eV": {"reaction": "2 H2O(g) + 5 CH4(g) + 6 HF(g) → Hhfac* + 14 H2(g)", "rev-vdW-DF2": 6.79, "r²SCAN+rVV10": 7.34, "optB88-vdW": 6.33, "RPBE": 9.84, "range": "3.51 eV, 46% of their mean size (1.01 eV without RPBE)", "signs": "agree"}, "desorption": {"about": "Whole, by detailed balance with an ideal gas, assuming that every collision sticks with no barrier, on 15 sites a nm². It may react sooner. The adsorbate's atoms vibrate harmonically on a rigid slab, with imaginary modes and those under 50 cm⁻¹ raised to that, which understates the entropy of what is loosely bound.", "°C": [200, 300, 400], "rev-vdW-DF2_zero_point_change_on_adsorbing_eV": -0.01, "free_energy_of_adsorption_at_10_Pa_eV": {"rev-vdW-DF2": [-1.47, -1.16, -0.86], "r²SCAN+rVV10": [-1.74, -1.43, -1.13], "optB88-vdW": [-1.73, -1.42, -1.12], "RPBE": [0.0, 0.31, 0.61]}, "log10_rate_constant_per_s": {"rev-vdW-DF2": [-11.9, -6.5, -2.8], "r²SCAN+rVV10": [-14.8, -8.9, -4.8], "optB88-vdW": [-14.7, -8.8, -4.7], "RPBE": [3.7, 6.4, 8.2], "range": [18.5, 15.3, 13.0], "range_without_RPBE": [2.9, 2.4, 2.0]}}, "in_rev-vdW-DF2": {"bonded": "O to 1 Al (×2); C to 1 Al", "bonds_to_the_slab_Å": {"O1–Al(s)": [1.85], "C5–Al(s)": [2.14], "O6–Al(s)": [1.94]}, "own_bonds_Å": {"O1–C2": 1.37, "C2–C3": 1.35, "C3–C5": 1.49, "C5–O6": 1.49, "C5–C8": 1.52, "C8–F9": 1.36, "C8–F10": 1.37, "C8–F11": 1.36, "C2–C12": 1.51, "C12–F13": 1.37, "C12–F14": 1.35, "C12–F15": 1.35}, "bader_charge_e": -1.78, "bader_charges_e": {"O1": -1.32, "C2": 0.54, "C3": -0.03, "C5": -0.07, "O6": -1.23, "C8": 1.71, "F9": -0.64, "F10": -0.66, "F11": -0.62, "C12": 1.73, "F13": -0.65, "F14": -0.63, "F15": -0.62}, "work_function_eV": {"clean": 4.1, "with_it": 4.61}, "largest_move_of_a_slab_atom_Å": 0.34, "wavenumbers_cm-1": "31 37 52 57 60 81 105 145 154 204 228 279 299 319 333 369 392 431 454 497 515 549 574 615 651 683 721 776 811 823 845 930 999 1043 1068 1082 1091 1118 1182 1248 1300 1502 1619 2767 3116", "poses_and_their_eV_above_it_on_the_structures_mesh": [["O to 1 Al (×2); C to 1 Al", 0.0], ["O to 1 Al (×2); C to 1 Al", 0.2], ["O to 1 Al (×2); C to 1 Cu", 0.32]], "structure_Å": "O1 0.00 0.00 1.99; C2 0.46 1.07 2.71; C3 -0.16 2.27 2.76; H4 0.28 3.05 3.38; C5 -1.43 2.60 2.07; O6 -2.17 1.34 1.79; H7 -1.49 0.60 1.96; C8 -2.31 3.41 3.01; F9 -1.70 4.59 3.30; F10 -3.52 3.71 2.46; F11 -2.58 2.79 4.18; C12 1.67 0.77 3.57; F13 2.70 0.25 2.85; F14 2.14 1.87 4.20; F15 1.37 -0.15 4.52; Al(s) 0.53 -0.15 0.22; Al(s) -0.86 3.59 0.25; Al(s) -2.97 0.90 0.07"}, "run_times": ["a search for a fragment's poses with the learned potential PET-MAD (153 atoms): 1,837 s on 16 vCPUs (AMD EPYC).", "relaxations with a learned potential, and not DFT (153 atoms): 47 s on one shared H100.", "rev-vdW-DF2 relaxation of a slab, 5 runs (138 to 153 atoms): 83 to 1,016 s each on 16 vCPUs (AMD EPYC, Intel Xeon).", "rev-vdW-DF2 single point on a slab, with a search for lower electronic states, 2 runs (138 atoms): 58 to 892 s each on 16 vCPUs (AMD EPYC, Intel Xeon).", "r²SCAN+rVV10 single point on a slab, with a search for lower electronic states, 2 runs (138 to 153 atoms): 311 to 443 s each on 16 vCPUs (AMD EPYC).", "optB88-vdW single point on a slab, with a search for lower electronic states, 2 runs (138 to 153 atoms): 238 to 263 s each on 16 vCPUs (Intel Xeon).", "RPBE single point on a slab, with a search for lower electronic states, 2 runs (138 to 153 atoms): 166 to 300 s each on 16 vCPUs (Intel Xeon).", "a run of the DFT code that needed more memory (153 atoms): 1,449 s on 16 vCPUs (Intel Xeon).", "rev-vdW-DF2 single point on a slab, with a search for lower electronic states (153 atoms): 370 s on 32 vCPUs (AMD EPYC).", "rev-vdW-DF2 force constants of an adsorbate by finite differences in the DFT code, 3 runs (153 atoms): 936 to 2,069 s each on 16 vCPUs (AMD EPYC, Intel Xeon)."]}